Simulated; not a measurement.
{"material": "amorphous SiO₂/largely crystalline HfO₂ with an oxide layer of 75% Sc and 25% Ti", "family": "dipole layers between amorphous silica and largely crystalline hafnia", "design": {"dopant": "Ti", "codopant": "Sc", "share": 75}, "added_cations_1e14_per_cm2": {"Sc": 5.44, "Ti": 1.81}, "method": "Learned potentials made this structure. NEP89 quenched the two films, and PET-MAD relaxed them, and then, with every mass set to 25 u, melted the middle of the stack at 5000 K, held it at 3200 K for 4.5 ps, cooled it to 1400 K in 9 ps and then to 100 K, and relaxed it. r²SCAN at 500 eV (PAW, Γ point, dipole correction) then relaxed it for up to 12 steps, towards 0.12 eV/Å. Atoms tagged 0 stayed where the potentials put them, and those tagged 2 moved as one body. The undoped stacks' and crystalline oxides' values were calculated beforehand in the DFT code, with the same PAW files. A threshold shift is the vacuum step of a blank, which is the same stack with a layer of HfO₂, less this stack's.", "check_against_measurements": "This method missed its check: for six elements, differences between mean shifts were 0.32 V off, where 0.25 was allowed and predicting no change gives 0.44. That supports a large change's direction, and not its size. The other quantities are unchecked. Measured with Sc alone, in other stacks: −0.05 V for a whole film of its oxide, with fixed charge taken out (Adachi et al., ECS Transactions 11(4), 157, 2007). Measured with Ti alone, in other stacks: about +0.25 V for 1 nm of its oxide (Maeng et al., Applied Physics Letters 96, 082905, 2010).", "limits": "There is no silicon channel, gate metal or fixed charge, and the layer was put at the interface by hand. The potentials have no explicit long-range electrostatics. PET-MAD's energies favour large dipoles more than r²SCAN's do, so it probably exaggerates differences between layers. The slab's free faces can set its gap. The melt's height is fixed by an assumed volume for each oxide, which the added thickness mostly repeats.", "note": "This is one small glass. Its step scatters from glass to glass by 0.6 to 1.2 V, depending on the layer, so only the mean of many is a prediction. A state's shares are as the DFT code divides it among the atoms, and another division would give other shares.", "zero_of_the_shifts": "The blank only adds HfO₂ to HfO₂, which should shift nothing, yet its vacuum step lies 0.26 ± 0.05 V from that of the stack with no layer, for an unknown cause. So the zero of these shifts is unsure by about that much, and those from the blank were mostly more negative than the measured ones. This layer's mean shift is negative from the blank and positive from the stack with no layer, so the calculation doesn't show which way it moves a threshold.", "threshold_shift_of_all_cells_V": {"mean": -0.134, "standard_error": 0.06, "cells": 128, "mean_from_the_stack_with_no_layer": 0.131}, "r2SCAN": {"vacuum_step_hafnia_less_silica_eV": -1.708, "slab_gap_eV": 3.293, "highest_filled_state_shares": {"Si": 0.01, "O": 0.94, "Hf": 0.04, "Sc": 0.01, "Ti": 0.0}, "lowest_empty_state_shares": {"Si": 0.0, "O": 0.22, "Hf": 0.03, "Sc": 0.01, "Ti": 0.73}, "threshold_shift_V": -0.133, "largest_force_left_eV_per_angstrom": 0.086, "dopants": {"Sc": {"effective_coordination_number": 4.59, "oxygen_bond_angstrom": 2.052, "share_of_its_oxygens_on_Si": 0.65, "share_of_its_oxygens_on_Hf": 0.39}, "Ti": {"effective_coordination_number": 3.81, "oxygen_bond_angstrom": 1.826, "share_of_its_oxygens_on_Si": 0.25, "share_of_its_oxygens_on_Hf": 0.62}}, "Si_O_Si_bridges": 40, "oxygens_on_one_Si": 16, "O_O_bonds": 0}, "structure_from_the_learned_potentials": {"cell_angstrom": [10.5, 10.5, 29.0], "elements": "Si O O O O Si Si O O O Si O Si O O Si Si O Si Si O O O O O O O Si O O Si O O O O O O O Si O Si Si O O Si O Si O O O O Si O O O O Si O O O Si O O Si O O Si O O Si Si Si O O O O Hf O O Hf Hf O O O O O Hf O O O O O Hf O O O Hf O O O O O O Hf O O Hf Hf Hf O O O O O Hf O O Hf Hf Hf O O Hf O O Hf O O O O Hf Hf O O Hf O Hf O Hf Hf O Hf Hf O O O Sc O O O O O Ti O O Sc O O Ti Sc Sc O Sc O Sc", "tags": "111110100100100011010101010011010011110010011010100100100001111001011011112111211211121112121122212211112122121221111112222221212122112222122222111111111111111111111", "positions_angstrom": [[4.547, 3.254, 14.903], [7.774, 6.192, 13.306], [1.562, 8.527, 11.756], [0.221, 10.184, 12.73], [4.366, 8.215, 12.07], [1.683, 9.349, 6.074], [9.287, 6.572, 9.826], [3.358, 4.165, 8.669], [4.925, 0.256, 5.831], [8.583, 7.568, 10.942], [9.61, 0.079, 6.258], [5.833, 0.377, 8.298], [3.588, 1.757, 11.53], [0.012, 7.313, 8.95], [5.95, 8.423, 5.502], [5.747, 9.278, 8.568], [7.94, 2.187, 10.187], [3.19, 3.262, 12.002], [7.364, 8.308, 6.346], [5.409, 0.633, 15.986], [2.105, 6.207, 7.917], [0.632, 3.89, 12.427], [8.967, 1.576, 6.08], [9.456, 2.561, 10.758], [4.511, 8.769, 7.622], [5.582, 8.758, 10.086], [7.072, 8.589, 7.929], [4.584, 9.181, 6.028], [7.478, 0.71, 10.736], [2.459, 0.683, 11.976], [1.116, 0.447, 8.379], [4.971, 1.173, 12.099], [8.209, 4.13, 6.77], [3.106, 8.949, 5.35], [8.549, 3.958, 12.741], [2.645, 5.67, 12.894], [7.294, 8.782, 13.032], [4.254, 4.26, 16.152], [8.014, 2.541, 7.002], [8.266, 6.064, 8.67], [8.329, 7.5, 12.563], [0.682, 6.831, 7.545], [0.907, 7.991, 6.467], [1.636, 8.16, 14.309], [6.556, 8.634, 14.572], [1.533, 2.036, 8.364], [0.62, 8.62, 13.131], [8.243, 2.182, 8.574], [1.788, 5.01, 10.474], [2.145, 10.183, 7.385], [6.48, 2.259, 6.594], [1.333, 10.164, 11.475], [10.131, 0.107, 7.815], [10.202, 5.732, 6.889], [3.377, 6.674, 15.532], [7.892, 6.78, 6.177], [8.597, 5.654, 7.12], [3.987, 2.076, 7.404], [8.492, 9.428, 5.938], [9.667, 5.262, 10.7], [2.095, 4.477, 11.998], [3.74, 6.636, 9.83], [6.902, 3.328, 10.694], [5.31, 1.259, 7.035], [0.48, 10.253, 5.38], [3.609, 1.809, 9.914], [3.064, 2.584, 8.602], [1.072, 10.408, 9.911], [5.905, 6.207, 11.215], [2.675, 5.5, 9.237], [4.842, 7.326, 10.812], [9.713, 3.901, 11.618], [2.49, 2.731, 17.592], [3.119, 2.428, 14.809], [2.006, 9.367, 21.836], [0.364, 2.765, 19.592], [7.246, 9.507, 18.334], [8.912, 3.049, 17.767], [9.004, 9.367, 21.834], [3.621, 9.441, 18.269], [1.935, 6.72, 19.514], [3.756, 9.04, 23.648], [3.663, 8.023, 19.754], [0.246, 5.634, 20.064], [0.192, 0.226, 19.949], [2.002, 1.394, 21.634], [1.512, 6.824, 16.146], [1.87, 0.267, 17.964], [3.748, 5.49, 19.936], [5.505, 4.115, 21.834], [7.382, 5.246, 16.023], [9.006, 4.118, 21.838], [5.447, 7.003, 19.553], [5.441, 8.593, 17.984], [3.755, 1.348, 23.589], [0.254, 6.6, 23.599], [3.757, 10.479, 22.118], [5.316, 4.258, 13.875], [7.255, 6.598, 23.594], [2.006, 4.118, 21.833], [0.337, 8.073, 19.63], [7.19, 0.269, 19.899], [3.928, 0.264, 19.763], [5.624, 1.799, 19.512], [0.258, 3.789, 23.648], [7.165, 8.054, 19.812], [5.505, 7.894, 23.224], [0.254, 10.481, 22.119], [7.341, 4.408, 18.229], [7.254, 3.789, 23.65], [2.128, 5.604, 17.794], [0.254, 9.042, 23.648], [9.003, 1.395, 21.638], [8.586, 2.652, 15.127], [3.802, 4.278, 18.219], [0.572, 1.507, 15.898], [3.752, 2.805, 19.738], [9.172, 1.765, 19.537], [9.063, 6.914, 19.635], [9.004, 7.895, 23.225], [9.006, 6.646, 21.64], [3.756, 6.598, 23.596], [5.504, 2.643, 23.224], [5.503, 1.394, 21.638], [0.255, 1.348, 23.591], [1.984, 1.703, 19.512], [7.253, 9.04, 23.649], [5.473, 5.796, 17.9], [5.503, 6.642, 21.641], [8.882, 8.392, 18.137], [9.005, 2.643, 23.224], [2.004, 7.896, 23.228], [3.865, 0.224, 16.406], [7.203, 5.505, 19.96], [0.255, 5.233, 22.125], [5.506, 9.365, 21.832], [3.756, 5.232, 22.123], [7.256, 1.347, 23.595], [0.247, 9.4, 18.144], [7.256, 5.23, 22.122], [2.004, 6.646, 21.643], [2.005, 2.643, 23.22], [7.256, 10.481, 22.121], [3.755, 3.789, 23.648], [9.089, 0.419, 17.789], [5.454, 7.482, 14.46], [3.407, 7.322, 13.591], [2.085, 8.187, 17.789], [0.069, 8.274, 16.417], [7.537, 8.404, 15.821], [8.856, 5.823, 18.014], [5.906, 10.11, 14.815], [9.361, 1.879, 16.439], [10.301, 5.778, 15.49], [5.592, 2.079, 15.329], [5.39, 5.889, 15.752], [9.763, 7.775, 13.278], [7.396, 2.83, 19.757], [2.333, 1.559, 16.243], [8.768, 4.639, 14.636], [6.579, 4.613, 12.169], [6.166, 0.616, 17.453], [6.165, 10.221, 11.685], [5.61, 3.243, 18.094], [8.921, 7.058, 16.413]]}, "structure_after_r2SCAN": {"cell_angstrom": [10.5, 10.5, 29.0], "elements": "Si O O O O Si Si O O O Si O Si O O Si Si O Si Si O O O O O O O Si O O Si O O O O O O O Si O Si Si O O Si O Si O O O O Si O O O O Si O O O Si O O Si O O Si O O Si Si Si O O O O Hf O O Hf Hf O O O O O Hf O O O O O Hf O O O Hf O O O O O O Hf O O Hf Hf Hf O O O O O Hf O O Hf Hf Hf O O Hf O O Hf O O O O Hf Hf O O Hf O Hf O Hf Hf O Hf Hf O O O Sc O O O O O Ti O O Sc O O Ti Sc Sc O Sc O Sc", "tags": "111110100100100011010101010011010011110010011010100100100001111001011011112111211211121112121122212211112122121221111112222221212122112222122222111111111111111111111", "positions_angstrom": [[4.59, 3.328, 14.803], [7.783, 6.233, 13.27], [1.583, 8.536, 11.71], [0.234, 10.183, 12.697], [4.381, 8.242, 12.037], [1.683, 9.349, 6.074], [9.286, 6.588, 9.81], [3.358, 4.165, 8.669], [4.925, 0.256, 5.831], [8.588, 7.596, 10.906], [9.61, 0.079, 6.258], [5.833, 0.377, 8.298], [3.586, 1.774, 11.521], [0.012, 7.313, 8.95], [5.95, 8.423, 5.502], [5.747, 9.278, 8.568], [7.956, 2.192, 10.175], [3.166, 3.277, 11.975], [7.364, 8.308, 6.346], [5.476, 0.725, 15.88], [2.105, 6.207, 7.917], [0.615, 3.932, 12.432], [8.967, 1.576, 6.08], [9.476, 2.578, 10.735], [4.511, 8.769, 7.622], [5.591, 8.781, 10.083], [7.072, 8.589, 7.929], [4.584, 9.181, 6.028], [7.502, 0.719, 10.734], [2.474, 0.685, 11.973], [1.116, 0.447, 8.379], [4.975, 1.216, 12.098], [8.209, 4.13, 6.77], [3.106, 8.949, 5.35], [8.532, 3.979, 12.68], [2.648, 5.691, 12.872], [7.342, 8.821, 12.988], [4.303, 4.33, 16.05], [8.014, 2.541, 7.002], [8.266, 6.064, 8.67], [8.344, 7.528, 12.519], [0.682, 6.831, 7.545], [0.907, 7.991, 6.467], [1.663, 8.168, 14.248], [6.611, 8.724, 14.519], [1.533, 2.036, 8.364], [0.639, 8.62, 13.08], [8.243, 2.182, 8.574], [1.77, 5.02, 10.462], [2.145, 10.183, 7.385], [6.48, 2.259, 6.594], [1.351, 10.173, 11.456], [10.131, 0.107, 7.815], [10.202, 5.732, 6.889], [3.43, 6.702, 15.455], [7.892, 6.78, 6.177], [8.597, 5.654, 7.12], [3.987, 2.076, 7.404], [8.492, 9.428, 5.938], [9.667, 5.287, 10.692], [2.084, 4.499, 11.987], [3.741, 6.635, 9.833], [6.914, 3.33, 10.66], [5.31, 1.259, 7.035], [0.48, 10.253, 5.38], [3.614, 1.806, 9.908], [3.064, 2.584, 8.602], [1.08, 10.412, 9.902], [5.945, 6.262, 11.162], [2.675, 5.5, 9.237], [4.853, 7.352, 10.781], [9.717, 3.921, 11.588], [2.563, 2.775, 17.465], [3.178, 2.491, 14.701], [2.083, 9.429, 21.694], [0.442, 2.809, 19.464], [7.312, 9.552, 18.202], [8.998, 3.1, 17.631], [9.081, 9.429, 21.692], [3.683, 9.487, 18.144], [2.008, 6.779, 19.383], [3.833, 9.103, 23.506], [3.727, 8.091, 19.63], [0.322, 5.7, 19.924], [0.255, 0.277, 19.805], [2.078, 1.456, 21.492], [1.558, 6.832, 16.047], [1.939, 0.311, 17.826], [3.833, 5.556, 19.806], [5.582, 4.177, 21.692], [7.439, 5.3, 15.934], [9.083, 4.181, 21.696], [5.513, 7.066, 19.415], [5.5, 8.646, 17.857], [3.831, 1.41, 23.446], [0.331, 6.662, 23.457], [3.833, 10.542, 21.976], [5.35, 4.342, 13.78], [7.332, 6.661, 23.452], [2.083, 4.18, 21.691], [0.422, 8.136, 19.497], [7.273, 0.328, 19.763], [3.983, 0.32, 19.631], [5.703, 1.86, 19.378], [0.334, 3.851, 23.505], [7.23, 8.117, 19.68], [5.582, 7.956, 23.082], [0.331, 10.544, 21.977], [7.416, 4.463, 18.1], [7.33, 3.851, 23.507], [2.193, 5.635, 17.69], [0.331, 9.104, 23.505], [9.08, 1.457, 21.495], [8.627, 2.682, 15.009], [3.867, 4.328, 18.101], [0.637, 1.545, 15.772], [3.822, 2.862, 19.614], [9.249, 1.814, 19.395], [9.143, 6.978, 19.502], [9.081, 7.957, 23.083], [9.083, 6.708, 21.498], [3.833, 6.66, 23.454], [5.581, 2.705, 23.082], [5.579, 1.456, 21.496], [0.331, 1.41, 23.448], [2.063, 1.751, 19.374], [7.33, 9.102, 23.506], [5.541, 5.856, 17.77], [5.58, 6.704, 21.498], [8.959, 8.45, 18.027], [9.082, 2.705, 23.081], [2.081, 7.958, 23.086], [3.94, 0.289, 16.278], [7.269, 5.564, 19.825], [0.332, 5.296, 21.983], [5.583, 9.427, 21.69], [3.833, 5.294, 21.981], [7.332, 1.41, 23.453], [0.316, 9.449, 18.005], [7.332, 5.293, 21.98], [2.08, 6.708, 21.501], [2.082, 2.706, 23.078], [7.333, 10.544, 21.979], [3.832, 3.852, 23.506], [9.154, 0.467, 17.649], [5.483, 7.602, 14.435], [3.436, 7.353, 13.547], [2.155, 8.23, 17.652], [0.121, 8.292, 16.303], [7.587, 8.497, 15.771], [8.935, 5.876, 17.897], [6.009, 10.225, 14.702], [9.424, 1.923, 16.31], [10.342, 5.798, 15.395], [5.653, 2.18, 15.248], [5.456, 5.95, 15.646], [9.788, 7.774, 13.229], [7.477, 2.888, 19.614], [2.395, 1.606, 16.123], [8.806, 4.675, 14.55], [6.602, 4.65, 12.091], [6.228, 0.685, 17.344], [6.17, 10.261, 11.679], [5.682, 3.306, 17.972], [8.972, 7.107, 16.298]]}, "run_times": ["melt and quench of 2 cells with the learned potential PET-MAD, 64 runs (165 atoms): 2,443 to 5,454 s each on 4 vCPUs (AMD EPYC, Intel Xeon).", "r²SCAN relaxation, 128 runs (165 atoms): 82 to 1,142 s each on 16 vCPUs (AMD EPYC, Intel Xeon).", "HSE06 single point, 4 runs (165 atoms): 401 to 666 s each on 16 vCPUs (AMD EPYC)."]}